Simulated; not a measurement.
{"formula": "Sc2VO5", "space_group": "P1", "property": "vacancy", "of": {"defect": "V vacancy", "charge": 0}, "method": {"name": "r²SCAN+U (U = 1 eV on V) supercell, relaxed in a fixed cell", "program": "dft"}, "notes": ["Only the neutral defect was calculated, though in a crystal with a gap a charged one may cost less.", "An element's sites are numbered in the order in which the structure lists them.", "The remaining notes are on the crystal's structure and ground state.", "In our tests on oxides, the gap in r²SCAN with a U missed measured ones by 0.5 eV on average, and was about as often too wide as too narrow.", "r²SCAN+U can choose the wrong magnetic order, or give one to a crystal that really has none.", "With a U, an order of the d orbitals can distort a crystal far more than it really does."], "caution": "The crystal's structure or ground state is in some doubt; see the notes after the results.", "structure": {"cell": {"a": 7.755, "b": 7.801, "c": 9.103, "alpha": 64.82, "beta": 64.91, "gamma": 89.68}, "sites": [["Sc", "1a", 0, 0, 0], ["Sc", "1a", 0.012, 0.459, 0.7278], ["Sc", "1a", 0.1301, 0.8653, 0.3584], ["Sc", "1a", 0.1645, 0.348, 0.0364], ["Sc", "1a", 0.2712, 0.8099, 0.7327], ["Sc", "1a", 0.533, 0.7657, 0.3672], ["Sc", "1a", 0.6125, 0.5851, 0.7414], ["Sc", "1a", 0.7601, 0.0949, 0.3996], ["Sc", "1a", 0.8057, 0.6139, 0.0305], ["Sc", "1a", 0.8579, 0.5005, 0.3989], ["V", "1a", 0.3161, 0.3087, 0.3806], ["V", "1a", 0.3821, 0.7637, 0.0466], ["V", "1a", 0.4378, 0.2318, 0.7135], ["V", "1a", 0.5849, 0.1793, 0.0474], ["V", "1a", 0.8561, 0.0374, 0.7101], ["O", "1a", 0.0087, 0.8951, 0.824], ["O", "1a", 0.0159, 0.0565, 0.199], ["O", "1a", 0.0625, 0.558, 0.8834], ["O", "1a", 0.0831, 0.3157, 0.5189], ["O", "1a", 0.1423, 0.6854, 0.2274], ["O", "1a", 0.1741, 0.2764, 0.8262], ["O", "1a", 0.2437, 0.7298, 0.534], ["O", "1a", 0.3081, 0.9541, 0.881], ["O", "1a", 0.3111, 0.2129, 0.2433], ["O", "1a", 0.3529, 0.6075, 0.9338], ["O", "1a", 0.4089, 0.1641, 0.5195], ["O", "1a", 0.4305, 0.917, 0.1567], ["O", "1a", 0.4602, 0.2879, 0.9019], ["O", "1a", 0.4668, 0.5371, 0.2425], ["O", "1a", 0.5641, 0.506, 0.5523], ["O", "1a", 0.5644, 0.8323, 0.564], ["O", "1a", 0.6559, 0.0771, 0.2235], ["O", "1a", 0.6558, 0.8138, 0.891], ["O", "1a", 0.7035, 0.1928, 0.6043], ["O", "1a", 0.7246, 0.4486, 0.9295], ["O", "1a", 0.8028, 0.7364, 0.1971], ["O", "1a", 0.8209, 0.1571, 0.8713], ["O", "1a", 0.8911, 0.3812, 0.2294], ["O", "1a", 0.8956, 0.6162, 0.5563], ["O", "1a", 0.9415, 0.9781, 0.5313]], "relaxed_in": "r²SCAN+U (U = 1 eV on V)", "starting_structure": "a measured one from the Crystallography Open Database"}, "values": {"formation_energy_with_its_atom_put_in_its_element_eV": null, "element_as": null, "change_of_net_moment_muB": null}, "ground_state": {"method": "r²SCAN+U", "program": "dft", "energy_above_hull_meV_per_atom": 0, "magnetic_order": "ferromagnetic", "kind_of_order_is_decided_in_this_method": false}, "notes_on_the_results": {"notes": ["Its energy isn't settled. With the atom put back, the supercell doesn't return to the crystal's state, but stays 0.28 eV above it. In a supercell of 160 atoms that repeats every 9.1 Å, the calculation gave 4.94 eV for the vacancy on V1, against V's fitted energy. Relaxed again without the vacancy, the supercell stays 0.28 eV above the undistorted crystal, so the vacancy is set against the undistorted one, with only 0.05 eV taken off for that. The cell's net moment changed by −5.00 μB. A lone vacancy's energy in this crystal may be very different, so nothing here counts as a value. A learned potential (PET-OMat) gave DFT its first guess. Three further starting structures for DFT, on one of the sites, had a new bond or two between the vacancy's anions. Those gave no clearly lower form.", "The remaining notes are on the crystal's structure and ground state.", "The crystal's relaxation began in space group I-4 with 40 atoms in the primitive cell, and didn't keep that symmetry.", "The magnetic order is undecided, since an order that lay near or below parallel spins in rougher runs has no final run on this structure."]}, "run_times": {"this_property": ["Choice of a supercell: 1 s on 16 vCPUs (AMD EPYC).", "The learned potential PET-OMat, relaxations of a supercell with a vacancy (159 atoms, 10 defect positions): 12 min on 16 vCPUs (Intel Xeon).", "r²SCAN+U relaxation in a fixed cell, 48 runs (6 k-points, spin-polarised): from 7.0 min (159 atoms, 7 steps) to 41 min (159 atoms, 15 steps) on 16 vCPUs (AMD EPYC), summing to 12 h.", "r²SCAN+U single point, 6 runs (spin-polarised): from 3.2 min (160 atoms, 6 k-points) to 14 min (160 atoms, 24 k-points) on 16 vCPUs (AMD EPYC), summing to 60 min.", "r²SCAN+U single point (160 atoms, 24 k-points, spin-polarised): 12 min on 32 vCPUs (AMD EPYC).", "Together these used 210 vCPU-hours.", "Its runs, timed or not, include those on the perfect crystal, but not any shared ones behind its element's energy."]}}